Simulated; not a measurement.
{"formula": "LaHf2Ir2", "space_group": "I4/mmm", "property": "relaxed structure and formation energy", "method": {"name": "r²SCAN", "program": "dft", "known_error": "On alloys and other crystals with few anions or none in our tests, it missed measured formation enthalpies by 0.05 eV per atom and volumes by 1.5% on average. Its competing phases and elements may have used any of our builds. Put on one zero, their energies agreed within 0.13 meV per atom in nine of ten, but about one magnetic run in fifty ended in another state."}, "notes": ["A learned potential took the relaxation's first steps, and DFT finished it. No distortion of lower symmetry was looked for, except any that an order of spins or orbitals brings, so the crystal may be unstable against one.", "The values with spin–orbit coupling rest on a further run, with no atom moved. All the others leave it out.", "The hull is built from a list of measured and predicted phases of these elements, in the same method. Most of those were relaxed by a learned potential and then loosely by DFT, which in a few left the potential's cell as it was.", "In our tests the cohesive energies of 22 transition metals missed by 0.4 eV per atom on average, and a compound carries its elements' errors in proportion.", "The states at the Fermi level are averaged over about 0.1 eV.", "The formation energy is relative to double hcp La, hcp Hf and fcc Ir.", "Our list of phases has no other structure of this formula, so none was compared."], "structure": {"cell": {"a": 4.508, "c": 11.029}, "sites": [["La", "2a", 0, 0, 0], ["Hf", "4d", 0, 0.5, 0.25], ["Ir", "4e", 0, 0, 0.3803]], "relaxed_in": "r²SCAN", "before_relaxation": {"source": "a calculated one from the Open Quantum Materials Database", "space_group": "I4/mmm", "cell": {"a": 4.508, "c": 11.094}, "sites": [["La", "2a", 0, 0, 0], ["Hf", "4d", 0, 0.5, 0.25], ["Ir", "4e", 0, 0, 0.3802]]}}, "values": {"formation_energy_eV_per_atom": -0.903, "energy_above_hull_meV_per_atom": 0, "cohesive_energy_eV_per_atom": 7.08, "band_gap_eV": 0.0, "states_at_fermi_level_per_eV_per_atom": 0.84, "unenhanced_sommerfeld_coefficient_mJ_per_K2_per_mol_of_atoms": 1.98, "density_g_per_cm3": 13.04, "volume_Å3_per_atom": 22.41, "magnetic_order": "none", "formation_energy_with_spin_orbit_eV_per_atom": -0.91, "band_gap_with_spin_orbit_eV": 0.0, "states_at_fermi_level_with_spin_orbit_per_eV_per_atom": 0.94, "dimensions_of_bonding": 3, "is_polar": false, "nearest_neighbours_Å": {"Ir–Ir": 2.64, "Hf–Ir": 2.67, "La–Ir": 3.45}, "neighbours": {"La": "8 Ir at 3.45 Å and 8 Hf at 3.56 Å", "Hf": "4 Ir at 2.67 Å, 4 Hf at 3.19 Å and 4 La at 3.56 Å [distorted cuboctahedron]", "Ir": "1 Ir at 2.64 Å, 4 Hf at 2.67 Å and 4 La at 3.45 Å"}, "lowest_mixture_of_other_formulas": [{"formula": "LaHfIr", "space_group": "P4/nmm", "share_of_atoms": 0.6, "formation_energy_eV_per_atom": -0.778, "structure_is_from": "Alexandria"}, {"formula": "HfIr", "space_group": "Cmcm", "share_of_atoms": 0.4, "formation_energy_eV_per_atom": -1.053, "structure_is_by_analogy": true}], "energy_above_that_mixture_meV_per_atom": -15}, "notes_on_the_results": {"notes": ["The relaxed crystal is itself among the listed phases, one from OQMD.", "No lower state came from starting with parallel or opposed spins."]}, "run_times": {"relaxation_and_ground_state": ["The learned potential PET-MAD, first guess at the structure, which DFT may not use (5 atoms): 15 s on 4 vCPUs (AMD EPYC).", "r²SCAN single point, 9 runs: from 4 s (5 atoms, 288 k-points, light settings) to 45 s (10 atoms, 144 k-points, spin-polarised, light settings) on 4 vCPUs, summing to 2.8 min.", "r²SCAN relaxation (5 atoms, 400 k-points, 5 steps): 11 s on 4 vCPUs (AMD EPYC 9R45).", "r²SCAN relaxation (5 atoms, 864 k-points, 4 steps): 6 s on 16 vCPUs (AMD EPYC).", "r²SCAN single point with band energies (5 atoms, 400 k-points, bands at 184 k-points): 23 s on 4 vCPUs (Intel Xeon Platinum 8488C).", "r²SCAN single point with density of states (5 atoms, 243 k-points, 1,944-point k-mesh for the density of states): 9 s on 4 vCPUs (Intel Xeon 6975P-C).", "r²SCAN+SOC single point with density of states (5 atoms, 243 k-points, 1,944-point k-mesh for the density of states): 32 s on 4 vCPUs (Intel Xeon 6975P-C).", "Together these used 19 vCPU-minutes."]}}